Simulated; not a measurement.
{"formula": "Lu2WO6", "space_group": "P2_12_12_1", "property": "point defect", "of": {"defect": "interstitial Lu"}, "method": {"name": "HSE06 supercell at one k-point, with the atoms held where r²SCAN left them after a search in PBEsol, and corrected for its size", "program": "VASP 6.6.1, with our DFT code for the band gap and the permittivities, and pydefect 0.10.1 for the correction"}, "notes": ["Charges from +3 to +1 were calculated, in a supercell of 72 atoms whose images lie 10.3 Å apart. There, at one mean-value k-point, away from Γ, VASP relaxed nine defect structures with PBEsol, and then, with r²SCAN, the best at each charge that the defect held. A relaxation stops, often at its first step in the second functional, once it is predicted to gain under 4 meV more in the first or 8 meV in the second, and that gain is counted. One that runs out of steps may have up to 50 meV left. The size correction (after Kumagai and Oba) uses a static permittivity of 17.1 to 19.3 by axis.", "Each charge's spin was chosen at a k-point that splits degenerate levels, and in PBEsol unless another came close there, so a higher one may be the true one. Only its likeliest places were calculated, so a lower one may have been missed. Only the nearest neighbours are listed, so longer bonds may be left out.", "In such a compound of W, HSE06's gap may be too wide as well as too narrow, and the levels' depths err with it.", "The remaining notes are on the crystal's structure and ground state.", "In a wide-gap oxide of Ti, V, Nb, Ta, Mo or W, the gap in r²SCAN is typically 0 to 15% below the measured edge of absorption, by our tests.", "With spin–orbit coupling a gap in r²SCAN is usually too narrow, so it needn't be nearer the real one than the gap without."], "caution": "The crystal's structure or ground state is in some doubt; see the notes after the results.", "values": {"host_band_gap_eV": 4.97, "stable_charges": [3, 2, 1, 0], "further_charges_may_be_stable": true, "transition_levels": [{"charges": "+3/+2", "above_valence_band_eV": 3.56, "below_conduction_band_eV": 1.41}, {"charges": "+2/+1", "above_valence_band_eV": 3.92, "below_conduction_band_eV": 1.05}, {"charges": "+1/0", "above_valence_band_eV": null, "below_conduction_band_eV": null}]}, "structure": {"cell": {"a": 5.135, "b": 8.94, "c": 9.753}, "sites": [["Lu", "4a", 0.0147, 0.1038, 0.4674], ["Lu", "4a", 0.04, 0.2194, 0.8736], ["W", "4a", 0.0376, 0.4948, 0.3448], ["O", "4a", 0.09, 0.8421, 0.032], ["O", "4a", 0.1778, 0.6381, 0.8182], ["O", "4a", 0.1776, 0.9543, 0.302], ["O", "4a", 0.1975, 0.6412, 0.2345], ["O", "4a", 0.2345, 0.1155, 0.0699], ["O", "4a", 0.2468, 0.5896, 0.4955]], "relaxed_in": "r²SCAN", "starting_structure": "a calculated one from the Alexandria database"}, "ground_state": {"method": "r²SCAN", "program": "our DFT code", "energy_above_hull_meV_per_atom": 25, "magnetic_order": "none"}, "notes_on_the_results": {"notes": ["VASP then ran HSE06 on three of the defect's structures and on the perfect cell, with the atoms held. Those are the states that were stable in r²SCAN or might become so, and the hybrid hasn't tested any other charge. The valence-band top is the perfect cell's highest level, moved by r²SCAN's step from its k-point to the true top, and the gap of 5.0 eV is HSE06's by our DFT code. These values leave out spin–orbit coupling, which narrows the ground state's gap by 0.15 eV.", "As the Fermi level rises through the gap, the defect's charge goes from +3 to +2, then +1, then 0. (+3/+2) lies 3.56 eV above the valence-band top and 1.41 eV below the conduction-band bottom. (+2/+1) lies 3.92 eV above the valence-band top and 1.05 eV below the conduction-band bottom. (+1/0) isn't settled: at a charge of 0, a further electron may well be held like the one before it, but this method can't show by how much. It isn't known whether the defect can turn negative.", "Counting from the valence-band top, the study from r²SCAN's energies, in the same gap, has (+3/+2) at 3.69 eV; (+2/+1) at 4.03 eV; (+1/0) not settled.", "At a charge of +3, it has 7 O at 2.12 to 2.49 Å. At a charge of +2, with one unpaired electron and 79% of the atoms' spin on one W, it has 7 O at 2.12 to 2.45 Å. At a charge of +1, with two unpaired electrons and 81% of the atoms' spin on two W, it has 7 O at 2.11 to 2.41 Å.", "The remaining notes are on the crystal's structure and ground state.", "The crystal lies 25 meV per atom above another structure of this formula, a measured one (COD 7712111) in space group P2/c.", "The ground state's band edges weren't searched for again with spin–orbit coupling, so its gap with that may be too wide."], "on_the_method": {"known_error": "This sort of defect wasn't checked systematically, but donors' levels deeper than 0.1 eV were 0.3 eV from measured ones on average, and anion vacancies' 0.5 eV."}}, "run_times": {"this_property": ["Our DFT code, r²SCAN single point (36 atoms, 24 k-points): 34 s on 4 vCPUs (AMD EPYC).", "Our DFT code, HSE06 single point with band energies (36 atoms, 18 k-points, bands at 3 k-points): 5.7 min on 16 vCPUs (AMD EPYC).", "Our DFT code, r²SCAN single point with band energies (36 atoms, 54 k-points, bands at 4 k-points): 16 s on 16 vCPUs (AMD EPYC).", "Our DFT code, r²SCAN DFPT Γ-point phonons, permittivity and Born charges with their ground state (36 atoms, 24 k-points, further k-points of its own for the field's response): 3.0 min on 16 vCPUs (AMD EPYC).", "pydefect, finite-size charge corrections, 15 runs: 2 to 3 s each on 4 vCPUs (AMD EPYC), summing to 31 s.", "Its runs, timed or not, include those on the perfect crystal, and the semilocal search for the defect's structures."]}}